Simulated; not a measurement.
{"series": "Hf adatoms on Si(111), with different endings", "what_changes": "the surface's ending", "about": "These values are gathered from the members' own records, and the series may have further members that aren't given here. A pair of members is compared in the methods that have both. The methods disagree on it if two put it in opposite orders, each by more than any stated margin, and it's otherwise too close to tell if one is within that margin. Signs are counted likewise. A percentage is null where the mean size is within the margin. Agreement between methods doesn't show that they're right.", "quantities": [{"quantity": "adsorption energy, in eV", "methods_and_checks": ["Plane-wave PAW in the DFT code. Sites and paths were searched on a learned potential that was corrected to each member's first method, and were converged in every semilocal one, while any hybrid's values are single points. An adsorption energy is from the clean slab and the free atom, and is negative where the atom binds. Against 26 measured adsorption energies of metal atoms, nearly all on metals, r²SCAN+rVV10's median error is 26% (0.53 eV; always guessing the measured median gives 15%), and it binds too strongly in 21. That misses our mark of 10%."], "members": [{"member": "Si(111), with one CH₃ on each top Si atom", "note": "Its own record lists a doubt, and the adatom is only metastable on the surface. A rearranged structure has an adsorption energy of -4.33 eV in r²SCAN+rVV10. Its lowest site has opened a bond of the surface's caps.", "r²SCAN+rVV10": -2.789, "rev-vdW-DF2": -2.584, "HSE06+D3(BJ)": -2.605}, {"member": "Si(111), with one F on each top Si atom", "note": "Its own record lists a doubt, and the adatom is only metastable on the surface. A rearranged structure has an adsorption energy of -7.31 eV in r²SCAN+rVV10.", "r²SCAN+rVV10": -2.616, "HSE06+D3(BJ)": -2.391}, {"member": "Si(111), with one H on each top Si atom", "note": "Its own record lists a doubt, and the adatom is only metastable on the surface. A rearranged structure has an adsorption energy of -4.61 eV in r²SCAN+rVV10. Its lowest site has opened a bond of the surface's caps.", "r²SCAN+rVV10": -4.07, "rev-vdW-DF2": -3.939, "PBEsol": -4.706, "HSE06+D3(BJ)": -4.035}], "agreement": {"margin": 0.02, "all methods": {"on_each_member's_sign": {"agree": 3, "disagree": 0}, "on_each_pair's_order": {"agree": 3, "disagree": 0}}, "HSE06+D3(BJ) against r²SCAN+rVV10": {"on_each_member's_sign": {"agree": 3, "disagree": 0}, "on_each_pair's_order": {"agree": 3, "disagree": 0}, "mean_difference": 0.148, "mean_absolute_difference_as_percent_of_the_mean_size": 4.7, "mean_absolute_difference_in_changes_between_members_as_percent_of_their_mean_size": 13.1}, "rev-vdW-DF2 against r²SCAN+rVV10": {"on_each_member's_sign": {"agree": 2, "disagree": 0}, "on_each_pair's_order": {"agree": 1, "disagree": 0}, "mean_difference": 0.168, "mean_absolute_difference_as_percent_of_the_mean_size": 4.9, "mean_absolute_difference_in_changes_between_members_as_percent_of_their_mean_size": 5.8}}}]}